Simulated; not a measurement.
{"formula": "CoF2", "space_group": "P4_2/mnm", "property": "the elastic constants, and the bulk, shear and Young's moduli", "method": {"name": "small strains, starting from the crystal as relaxed in optB86b-vdW", "program": "VASP 6.6.1", "run_in": "optB86b-vdW", "as_run": ["VASP strained the relaxed crystal, in optB86b-vdW."], "in_general": "The cell is strained slightly along each independent direction, its atoms are relaxed, and the elastic constants are read from the stresses, in the ground state's own method and magnetic order. The moduli are Hill's means for a dense polycrystal at 0 K. They say how a perfect crystal gives at first, and nothing of when it yields or breaks. Our DFT code, VASP or ABINIT gives the forces and stresses, and our own scripts fit the constants to them. Outside our DFT code they also relax the atoms, and they correct VASP's stress for its cutoff."}, "notes": ["VASP strained the relaxed crystal, in optB86b-vdW."], "caution": "Some of these results are doubtful; see the notes after them.", "values": {"bulk_modulus_in_GPa": 111, "shear_modulus_in_GPa": 31, "Young's_modulus_in_GPa": 85}, "structure": {"cell": {"a": 4.675, "c": 3.198}, "sites": [["Co", "2a", 0, 0, 0], ["F", "4f", 0.3028, 0.3028, 0]], "relaxed_in": "optB86b-vdW", "starting_structure": "a measured one from the Crystallography Open Database"}, "notes_on_the_results": {"notes": ["Elastic constants in GPa (atoms relaxed under strains of about 1%, x along a and y in the plane of a and b): C₁₁ = 122, C₁₂ = 108, C₁₃ = 90.4, C₃₃ = 191, C₄₄ = 33.3, C₆₆ = 85.1.", "A polycrystal, by Hill's mean: bulk modulus 111 GPa, shear modulus 30.8 GPa, Young's modulus 84.6 GPa, Poisson's ratio 0.37. The crystal is so anisotropic that the mean is only a rough guide, since Reuss's and Voigt's bounds put the shear modulus between 21.5 and 40.2 GPa."]}, "run_times": {"this_calculation": ["The learned potential PET-OMat, finite-difference Hessian to precondition DFT's relaxation, 5 runs (6 atoms): 7 to 9 s each on 4 vCPUs (AMD EPYC), summing to 38 s.", "VASP, optB86b-vdW relaxation in a fixed cell for the elastic constants, 5 runs (6 atoms, 4,725 k-points, spin-polarised): from 8.7 min (2 steps) to 3.7 h (3 steps) on 16 vCPUs, summing to 7.2 h.", "Together these used 116 vCPU-hours."]}}